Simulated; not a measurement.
{"formula": "AuGaS2", "space_group": "R-3m", "property": "effective masses", "method": {"name": "r²SCAN without spin–orbit coupling or phonons, as the bare bands' conductivity masses, averaged over each edge's carriers at 300 K", "program": "The DFT code and BoltzTraP2 26.3.1", "known_error": "In our tests against HSE06 with spin–orbit coupling, r²SCAN's mean masses were 8% off for the electrons of 12 semiconductors and 13% off for the holes of nine, which were mostly too light."}, "notes": ["A carrier's mass is the harmonic mean over directions.", "The distance to the next band is the least at one k-point, among the states within 0.1 eV of the edge.", "Spin–orbit coupling on its heavy atoms can change the masses markedly.", "Coordinates of k are in the reciprocal axes of the conventional cell."], "caution": "The crystal's structure or ground state is in some doubt; see the notes after the results.", "structure": {"cell": {"a": 3.605, "c": 21.499}, "sites": [["Au", "3a", 0, 0, 0], ["Ga", "3b", 0, 0, 0.5], ["S", "6c", 0, 0, 0.1065]], "relaxed_in": "r²SCAN", "starting_structure": "a calculated one from the Alexandria database"}, "values": {"electron_mass_mₑ": 0.27, "electron_masses_by_direction_mₑ": {"in the ab plane": 0.25, "along c": 0.34}, "electron_density_of_states_mass_mₑ": 0.59, "effective_density_of_conduction_states_at_300_K_per_cm3": 1.1e+19, "conduction_bottom_at": "zone-boundary point k = (0.5, 0, 0.5)", "distance_to_the_next_conduction_band_eV": 2.65, "hole_mass_mₑ": 0.56, "hole_masses_by_direction_mₑ": {"in the ab plane": 0.6, "along c": 0.5}, "hole_density_of_states_mass_mₑ": 2.6, "effective_density_of_valence_states_at_300_K_per_cm3": 1.1e+20, "valence_top_at": "near k = (0, 0.21, 0.9)", "distance_to_the_next_valence_band_eV": 0.84}, "ground_state": {"method": "r²SCAN", "program": "dft", "energy_above_hull_meV_per_atom": 55, "magnetic_order": "none"}, "notes_on_the_results": {"notes": ["The remaining notes are on the crystal's structure and ground state.", "Another structure of this formula, one built by analogy with a form of AgGaS₂, in space group Cc, lies 21 meV per atom below the crystal.", "At its size, the gap in r²SCAN is typically 20 to 40% too narrow, by our tests, and can be under half the real one."]}, "run_times": {"this_property": ["r²SCAN single point with band energies, 7 runs (4 atoms, 196 k-points): from 5 s (bands at 1 k-point) to 11 s (bands at 80 k-points) on 4 vCPUs (Intel Xeon), summing to 56 s.", "BoltzTraP2, band interpolation and Boltzmann transport (4 atoms, 3 bands, 653 irreducible k-points): 45 s on 4 vCPUs (AMD EPYC).", "Together these used 6.7 vCPU-minutes."]}}